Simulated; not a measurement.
{"subject": "Diffusion of one Fe adatom on Si(111), with one CH₃ on each top Si atom", "series": ["Adatoms on Si(111), with one CH₃ on each top Si atom, in which the adatom changes"], "substrate": "The cell has C₉H₃₆Si₅₄ and one adatom, in 11.53 × 11.53 Å at 120°, and is 26.4 Å high. The slab was cut from the bulk crystal, with 3 bilayers and an H-capped back. The lowest bilayer and its H are held. Its lattice constants are r²SCAN+rVV10's. The clean slab was relaxed in each semilocal method, also from one random shake, which found nothing lower by over 0.02 eV.", "method": {"r²SCAN+rVV10": "Plane-wave PAW in the DFT code, with a cutoff of 510 eV (the middle of a smooth one), 2 × 2 k-points centred on Γ, Gaussian smearing of 0.01 eV extrapolated to zero, and a dipole correction. Spin is collinear, with a free moment. Each site and saddle is converged to 0.03 eV/Å on DFT's own forces, and each saddle's DFT curvature along its path is negative or nearly zero, unless a doubt says otherwise. Forces had an SCF tolerance of 1e-6 eV an atom, which is looser than the default. Each energy had the default, and the program's search for lower electronic states.", "rev-vdW-DF2": "Converged in the same way in the same cell, with a cutoff of 510 eV. Its points began at r²SCAN+rVV10's, and it had no search of its own for other sites or paths.", "PBEsol": "Converged in the same way in the same cell, with a cutoff of 510 eV. Its points began at r²SCAN+rVV10's, and it had no search of its own for other sites or paths.", "HSE06+D3(BJ)": "Single points on r²SCAN+rVV10's structures, at 510 eV, with the search for lower electronic states. D3 has its published weights, under which its coefficients can jump along a path, so the barriers are HSE06's without it. Only each route's highest saddle was repeated.", "search": "The learned potential PET-OMat-S v1.0.0 and then PET-MAD-S v1.6.0 and then PET-OMat-S v1.0.0, corrected to this case's 255 r²SCAN+rVV10 points, proposed the structures. From 8 unlike places it found 53 sites and traced 72 paths between sites. Exchange with the surface's atoms isn't covered. Those counts may include copies that differ only by a turn of a methyl group. Every energy here is DFT's, but which sites a saddle joins, and the stability of each point in other directions, rest on that corrected potential. Two uncorrected potentials also relaxed starts on and between the surface's caps. DFT tried 2 proposals of theirs, which gave no site under the lowest until then. Routes that stop at a minimum beneath the surface weren't sought.", "left_out": "The energies have no zero-point or thermal part, and no spin–orbit coupling. The cell is neutral, and the surface has no defects but those named."}, "known_errors": ["Against 87 measured barriers on flat faces, mostly of metals, r²SCAN+rVV10's median error is 26% (0.08 eV), more often too high than too low, which misses our mark of 20%. Between cases that share an adatom or a substrate and differ by over 0.1 eV, it has the right order in 169 of 186 pairs, with a mean error of 47% of the mean difference. The measurements have errors too, and those of different laboratories sometimes differ severalfold. Only 9 of them aren't on metals (Ge(001), Si(001), TiO2(110), graphene), and there the median error is 31% (0.09 eV), or 26% in PBEsol.", "Against 26 measured adsorption energies of metal atoms, nearly all on metals, r²SCAN+rVV10's median error is 26% (0.53 eV; always guessing the measured median gives 15%), and it binds too strongly in 21. That misses our mark of 10%.", "A harder search from other starts, begun on another potential, was made for 19 random cases of this sort (4 slower ones, on the less symmetric faces above all, had not ended, and may do worse). It changed 1 of 18 barriers by over 0.03 eV (+0.12 eV), and 3 more had a value in only one of the searches. Rearranged structures are only met by chance, and it met one over 0.1 eV below the usual search's lowest in 4 of those cases. In one its lowest site was 0.1 eV (3%) lower.", "Thicker or wider slabs of this sort weren't tried with an adatom."], "meanings": "An adsorption energy is from the clean slab and the free atom, and is negative where the atom binds. A barrier for hopping is the highest saddle on the lowest route that was found from the adatom's lowest site to a copy of it, less that site's energy. A structure counts as rearranged, and not as a site, if an atom of the slab has left its place, or if the adatom lies over 2 Å below where it would touch the slab from above (by covalent radii). The capping C isn't counted in that height, so a site may lie between the caps or under them. At a site no such C has come off the slab. Hydrogen isn't counted in that height, and at a site the hydrogens may have turned, and one may have left its atom, by up to 4.2 Å.", "doubts": ["Some of these results are doubtful; see the notes after them."], "energies_eV": {"adsorption energy": {"r²SCAN+rVV10": -2.653, "HSE06+D3(BJ)": -1.469}, "adsorption energy in a structure with a surface bond to H opened": {"r²SCAN+rVV10": -0.966, "rev-vdW-DF2": -0.722, "PBEsol": -1.101}, "adsorption energy in the rearranged structure": {"r²SCAN+rVV10": -3.262}}, "not_found": ["rev-vdW-DF2 lacks a value where the adatom sank beneath the surface as it was relaxed from the leading method's site.", "PBEsol lacks a value where the adatom sank beneath the surface as it was relaxed from the leading method's site.", "r²SCAN+rVV10 has no barrier for hopping in the easiest direction, as its search ended with no route whose site and highest saddle it had both matched to converged ones."], "agreement_between_methods": ["The adsorption energy spans 1.184 eV among these 2 methods, or 57% of their mean size.", "The adsorption energy in a structure with a surface bond to H opened spans 0.379 eV among these 3 methods, or 41% of their mean size.", "They agree on the sign of each energy that more than one of them gives."], "sites_and_saddles_in_r²SCAN+rVV10": {"lowest site": {"nearest_neighbours_A": "2 Si at 2.28, 2 Si at 2.33, 2 Si at 2.37", "height_over_the_clean_slab's_outermost_atom_A": -2.75, "most_displaced_atom_of_the_slab_but_any_H_that_keeps_its_bond": "C, by 0.16 Å", "adatom's_Hirshfeld_moment_muB": 1.79, "cell's_moment_muB": 2.0, "highest_filled_and_lowest_empty_level_at_the_sampled_k_points_from_the_vacuum_eV": {"r²SCAN+rVV10": [-3.33, -2.78], "HSE06+D3(BJ)": [-3.46, -2.54]}, "atoms_around_the_adatom_A": "Fe 0.00 0.00 0.00; Si -1.91 1.12 0.55; Si 1.95 -1.13 -0.34; Si -1.96 -1.20 -0.33; Si 0.06 2.31 -0.33; Si 1.98 1.18 0.52; Si -0.05 -2.31 0.52; H 1.48 0.29 2.81; H -0.50 -1.44 2.83; H -1.02 1.13 2.89; C 2.00 1.17 2.43; C 0.00 -2.33 2.43; C -2.02 1.16 2.45; Si 0.02 -0.01 -3.45; Si -1.91 -1.13 -2.68; Si 0.02 2.23 -2.68; Si 1.96 -1.13 -2.69; H 1.03 -2.33 2.79; H 1.48 2.05 2.82; H -2.56 0.28 2.81"}, "rearranged structure": {"energy_over_the_lowest_site_eV": -0.609, "place": "beneath the surface", "nearest_neighbours_A": "3 Si at 2.38, 1 Si at 2.40, 1 Si at 2.71, 2 Si at 2.72, 3 Si at 2.74", "height_over_the_clean_slab's_outermost_atom_A": -4.67, "most_displaced_atom_of_the_slab_but_any_H_that_keeps_its_bond": "Si, by 0.03 Å", "adatom's_Bader_charge_e": 0.22, "adatom's_Hirshfeld_moment_muB": 1.89, "cell's_moment_muB": 2.0, "highest_filled_and_lowest_empty_level_at_the_sampled_k_points_from_the_vacuum_eV": {"r²SCAN+rVV10": [-3.6, -2.9]}, "atoms_around_the_adatom_A": "Fe 0.00 0.00 0.00; Si 0.00 -2.25 -0.78; Si -1.95 1.13 -0.78; Si 1.95 1.12 -0.78; Si 0.00 0.00 2.39; Si -1.93 -1.11 -1.55; Si 1.93 -1.11 -1.55; Si 0.00 2.23 -1.55; Si 0.00 -2.23 1.59; Si 1.93 1.11 1.59; Si -1.93 1.11 1.59"}, "structure with a surface bond to H opened": {"found": "Apart from the search, by a relaxation that began with the atom inside such a bond. Here one C–H bond has gone from 1.09 to 3.27 Å, with that H 1.61 Å from the adatom. Any other method relaxed this structure.", "nearest_neighbours_A": "1 H at 1.61, 1 C at 2.00", "height_over_the_clean_slab's_outermost_atom_A": 0.75, "most_displaced_atom_of_the_slab_but_any_H_that_keeps_its_bond": "H, by 2.51 Å, with its neighbours 1 Fe at 1.61 Å", "adatom's_Hirshfeld_moment_muB": 3.59, "atoms_around_the_adatom_A": "Fe 0.00 0.00 0.00; H -0.18 0.14 1.59; C 1.66 -0.11 -1.10; H -1.55 -0.99 -0.86; H -1.74 0.85 -0.83; C -2.14 -0.11 -1.19; H 2.23 0.76 -0.74; H 2.19 -1.00 -0.74; H 0.36 2.47 -0.75; H 0.14 -2.56 -0.73; H -3.11 -0.23 -0.71; Si 1.63 -0.11 -2.98; H -1.28 3.12 -0.74; C -0.28 3.26 -1.15; C -0.29 -3.48 -1.14; Si -2.21 -0.10 -3.11; H -1.31 -3.57 -0.75; Si -0.27 1.01 -3.84; H 2.56 3.09 -0.74"}}, "clean_surface": {"band_edges_on_a_Γ_centred_3x3_mesh_from_the_vacuum_eV": {"r²SCAN+rVV10": [-3.96, -2.72], "HSE06+D3(BJ)": [-4.23, -2.56]}, "the_same_at_the_k_points_of_the_adatom's_runs,_which_can_miss_the_edges": {"r²SCAN+rVV10": [-3.96, -2.73], "HSE06+D3(BJ)": [-4.23, -2.56]}}, "free_atom": {"moment_muB": {"r²SCAN+rVV10": 4.0, "rev-vdW-DF2": 4.0, "PBEsol": 4.0, "HSE06+D3(BJ)": 4.0}}, "notes_on_the_results": {"doubts": ["The search's lowest site opens no bond of the surface's caps. A separate start, with the atom inside one of the surface's bonds to H, ended with one C–H bond open, 1.69 eV higher in r²SCAN+rVV10. That is only a local minimum, and other such structures, which can be far lower, weren't sought.", "The search in r²SCAN+rVV10 stopped at its limit of paths or time, with rival routes untraced, so a barrier may be too high.", "The search met a structure in which the atom has gone beneath the surface, or displaced or reacted with its atoms, and which is 0.61 eV lower in r²SCAN+rVV10. So any barriers are those of a metastable adatom, and the barrier to that structure, which wasn't calculated, may be lower.", "At the lowest site the atom lies within the top layers, with six or more of their atoms around it, so it is no ordinary adatom."]}, "run_times": ["r²SCAN+rVV10 relaxation of a clean slab (99 atoms): 86 s on 16 vCPUs (AMD EPYC).", "search for sites and paths on the learned potential PET-OMat-S v1.0.0 (100 atoms): 4,280 s on 8 vCPUs (AMD EPYC).", "r²SCAN+rVV10 single points that steer the search in the DFT code, 24 runs (100 atoms): 88 to 6,766 s each on 16 vCPUs (AMD EPYC, AMD EPYC 9755, Intel Xeon).", "search for sites and paths on the learned potential PET-MAD-S v1.6.0, corrected to the DFT points so far (100 atoms): 11,018 s on 16 vCPUs (AMD EPYC).", "search for sites and paths on the learned potential PET-OMat-S v1.0.0, corrected to the DFT points so far, 6 runs (100 atoms): 10,882 to 22,243 s each on 16 vCPUs (AMD EPYC, Intel Xeon).", "r²SCAN+rVV10 single points that steer the search in the DFT code, 54 runs (100 atoms): 11 to 33 s each on one H100.", "r²SCAN+rVV10 points that settle a minimum, and its search for lower states, in the DFT code, 14 runs (100 atoms): 36 to 90 s each on one H100.", "r²SCAN+rVV10 points that settle a saddle, and its search for lower states, in the DFT code, 7 runs (100 atoms): 34 to 83 s each on one H100.", "search for sites between the caps, on the learned potential PET-OMat-S v1.0.0 (100 atoms): 181 s on 16 vCPUs (AMD EPYC).", "search for sites between the caps, on the learned potential PET-MAD-S v1.6.0 (100 atoms): 160 s on 16 vCPUs (AMD EPYC).", "r²SCAN+rVV10 single point of a clean slab, with the search for lower states, in the DFT code (99 atoms): 66 s on 16 vCPUs (AMD EPYC).", "r²SCAN+rVV10 states of a free atom in the DFT code (1 atoms): 74 s on 8 vCPUs (AMD EPYC).", "r²SCAN+rVV10 single point of a clean slab, for its band edges, in the DFT code (99 atoms): 8 s on one H200.", "rev-vdW-DF2 relaxation of a clean slab, 2 runs (99 atoms): 27 to 141 s each on 16 vCPUs (AMD EPYC).", "rev-vdW-DF2 points that settle a minimum, and its search for lower states, in the DFT code, 2 runs (100 atoms): 37 to 53 s each on one H100.", "PBEsol relaxation of a clean slab, 2 runs (99 atoms): 20 to 105 s each on 16 vCPUs (AMD EPYC, Intel Xeon).", "PBEsol points that settle a minimum, and its search for lower states, in the DFT code, 2 runs (100 atoms): 37 to 49 s each on one H100.", "rev-vdW-DF2 single point of a clean slab, with the search for lower states, in the DFT code (99 atoms): 82 s on 16 vCPUs (AMD EPYC).", "rev-vdW-DF2 states of a free atom in the DFT code (1 atoms): 270 s on 8 vCPUs (AMD EPYC).", "PBEsol single point of a clean slab, with the search for lower states, in the DFT code (99 atoms): 137 s on 16 vCPUs (Intel Xeon).", "PBEsol states of a free atom in the DFT code (1 atoms): 42 s on 8 vCPUs (AMD EPYC).", "HSE06+D3(BJ) single point of a clean slab, with the search for lower states, in the DFT code (99 atoms): 576 s on 32 vCPUs (AMD EPYC 9755).", "HSE06+D3(BJ) states of a free atom in the DFT code (1 atoms): 283 s on 8 vCPUs (Intel Xeon).", "HSE06+D3(BJ) single point of a clean slab, for its band edges, in the DFT code (99 atoms): 78 s on 32 vCPUs (AMD EPYC 9755).", "HSE06+D3(BJ) single points, with the search for lower states, in the DFT code (100 atoms): 33 s on one H100."]}